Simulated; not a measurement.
{"formula": "Zr3Fe5P4", "space_group": "Pm", "property": "Bader charges", "method": {"name": "r²SCAN, with Bader's analysis of the density", "program": "our DFT code", "known_error": "In our tests on over 100 crystals, our DFT code's and VASP's mean charges of an element differed by 0.01 e in the median, and by about 0.3 e at most, in perchlorates, where our DFT code's match a calculation with all the electrons."}, "notes": ["Sites are numbered by element in the order of the structure's list, and are given only where an element's atoms differ by 0.05 e or more.", "A Bader charge is not an oxidation state: in a salt it's usually smaller, and in an alloy it also counts how the atoms share the space.", "Our own script averages the atoms' charges, and gives any maximum of the density on a bond between two like atoms of a non-metal or metalloid to those atoms.", "Electrons between the atoms, as in an electride, count as an atom's unless the density has a maximum there.", "The remaining notes are on the crystal's structure and ground state.", "r²SCAN puts the magnetic metals Cr, Fe and Co too low in energy beside many of their compounds, so one that has been made can seem unstable, most of all where that element is among its competing phases.", "In square sheets of Fe in tetrahedra, r²SCAN gives moments that are too large, and often a gap. Real crystals with such sheets are mostly metals, with smaller moments or, as in FeSe and LiFeAs, no magnetic order.", "r²SCAN can give a metal moments that are too large, or that the real one lacks, and can choose the wrong order."], "caution": "The crystal's structure or ground state is in some doubt; see the notes after the results.", "structure": {"cell": {"a": 6.251, "b": 3.671, "c": 7.18, "beta": 92.26}, "sites": [["Zr", "1a", 0, 0, 0], ["Zr", "1a", 0.4882, 0, 0.8477], ["Zr", "1b", 0.5467, 0.5, 0.4809], ["Fe", "1a", 0.3802, 0, 0.2255], ["Fe", "1a", 0.8868, 0, 0.6025], ["Fe", "1b", 0.0504, 0.5, 0.3319], ["Fe", "1b", 0.152, 0.5, 0.7164], ["Fe", "1b", 0.6696, 0.5, 0.1137], ["P", "1a", 0.242, 0, 0.5196], ["P", "1a", 0.7502, 0, 0.2866], ["P", "1b", 0.3041, 0.5, 0.0658], ["P", "1b", 0.7872, 0.5, 0.804]], "relaxed_in": "r²SCAN", "starting_structure": "a guess, made by putting other elements into another crystal's structure, and relaxing or resizing it with learned potentials"}, "values": {"mean_charges_e": {"Zr": 1.56, "Fe": 0.17, "P": -1.38}, "charges_of_unlike_sites_e": {"Fe1": 0.03, "Fe2": 0.18, "Fe3": 0.54, "Fe4": 0.06, "Fe5": 0.01, "P1": -1.37, "P2": -1.24, "P3": -1.32, "P4": -1.58}, "mean_basin_volumes_Å3": {"Zr": 12.9, "Fe": 11.6, "P": 16.9}}, "ground_state": {"method": "r²SCAN", "program": "our DFT code", "energy_above_hull_meV_per_atom": 70, "magnetic_order": "antiferromagnetic", "kind_of_order_is_decided_in_this_method": false}, "notes_on_the_results": {"notes": ["The remaining notes are on the crystal's structure and ground state.", "The magnetic order is undecided, since the lowest states are too close to rank with confidence.", "Against the structure on which the magnetic orders were first compared, the lowest one's relaxation strains the crystal by up to 1.4% and shifts atoms by up to 0.10 Å."]}, "run_times": {"this_property": ["Our DFT code, r²SCAN single point with Bader charges (24 atoms, 288 k-points, spin-polarised): 4.7 min on 16 vCPUs (AMD EPYC)."]}}